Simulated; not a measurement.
{"formula": "Cs2SF6", "space_group": "P-3m1", "property": "relaxed structure and formation energy", "method": {"name": "r²SCAN", "program": "dft", "known_error": "On oxides and halides in our tests, it missed measured formation enthalpies by 0.07 eV per atom and volumes by 1% on average. Its competing phases and elements may have used any of our builds. Put on one zero, their energies agreed within 0.13 meV per atom in nine of ten, but about one magnetic run in fifty ended in another state."}, "notes": ["A learned potential took the relaxation's first steps, and DFT finished it. No distortion of lower symmetry was looked for, except any that an order of spins or orbitals brings, so the crystal may be unstable against one.", "The hull is built from a list of measured and predicted phases of these elements, in the same method. Most of those were relaxed by a learned potential and then loosely by DFT, which in a few left the potential's cell as it was.", "The formation energy is relative to bcc Cs, orthorhombic S₈ and F₂ molecules.", "The gap of a halide in r²SCAN is typically 25 to 35% too narrow, by our tests."], "values": {"formation_energy_eV_per_atom": -2.237, "energy_above_hull_meV_per_atom": 65, "cohesive_energy_eV_per_atom": 3.3, "band_gap_eV": 3.97, "gap_is_direct": false, "least_direct_gap_eV": 4.28, "density_g_per_cm3": 4.12, "volume_Å3_per_atom": 18.45, "magnetic_order": "none", "dimensions_of_bonding": 3, "is_polar": false, "nearest_neighbours_Å": {"S–F": 1.87, "Cs–F": 3.13}, "neighbours": {"Cs": "12 F (6 at 3.13, 3 at 3.21 and 3 at 3.24 Å) [distorted CsF₁₂ anticuboctahedron]", "S": "6 F at 1.87 Å", "F": "1 S at 1.87 Å and 4 Cs (2 at 3.13, 1 at 3.21 and 1 at 3.24 Å)"}, "lowest_mixture_of_other_formulas": [{"formula": "CsSF5", "space_group": "Pnma", "share_of_atoms": 0.778, "formation_energy_eV_per_atom": -2.144, "structure_is_by_analogy": true}, {"formula": "CsF", "space_group": "Fm-3m", "share_of_atoms": 0.222, "formation_energy_eV_per_atom": -2.856, "structure_is_from": "the Materials Project"}], "energy_above_that_mixture_meV_per_atom": 65}, "structure": {"cell": {"a": 6.17, "c": 5.035}, "sites": [["Cs", "2d", "1/3", "2/3", 0.2968], ["S", "1a", 0, 0, 0], ["F", "6i", 0.1448, 0.8552, 0.7927]], "relaxed_in": "r²SCAN", "before_relaxation": {"source": "a calculated one from the Open Quantum Materials Database", "space_group": "P-3m1", "cell": {"a": 5.977, "c": 4.856}, "sites": [["Cs", "2d", "1/3", "2/3", 0.2999], ["S", "1a", 0, 0, 0], ["F", "6i", 0.15, 0.85, 0.7857]]}}, "notes_on_the_results": {"notes": ["Another structure of this formula, one from Alexandria in space group Fm-3m, lies 7 meV per atom below the crystal. That structure has a formation energy of −2.244 eV per atom and 20.3 Å³ per atom, and is listed with 9 atoms in its primitive cell. On its own mesh of k-points, that structure's gap is 4.2 eV in r²SCAN.", "No moments survive from a start with parallel spins.", "The band gap is indirect, from H to Γ. The least direct gap lies at a point near k = (0, 0, 0.17). Here k is in the reciprocal axes of the conventional cell."]}, "run_times": {"relaxation_and_ground_state": ["The learned potential PET-MAD, first guess at the structure, which DFT may not use (9 atoms): 13 s on 4 vCPUs (AMD EPYC).", "r²SCAN single point, 2 runs (9 atoms): 11 s (252 k-points) and 13 s (80 k-points, spin-polarised) on 4 vCPUs (Intel Xeon).", "r²SCAN relaxation (9 atoms, 80 k-points, 5 steps): 11 s on 4 vCPUs (Intel Xeon).", "r²SCAN single point with band energies, 2 runs (9 atoms, 80 k-points): 7 s (bands at 14 k-points) and 11 s (bands at 52 k-points) on 4 vCPUs (Intel Xeon).", "Together these used 4.4 vCPU-minutes."]}}